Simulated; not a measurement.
{"formula": "HfTi4N6", "space_group": "Cmcm", "property": "electric field gradients and quadrupole couplings", "method": {"name": "r²SCAN", "program": "dft", "known_error": "In our tests on 74 crystals, 83 quadrupole couplings of various elements lay typically 10% from the measured ones, and within 25% four times in five, though small ones can be far off."}, "notes": ["The gradients are for atoms at rest. Vzz is the tensor's principal value of largest size. A coupling is the size of eQVzz/h, for the isotope's tabulated quadrupole moment Q (Stone, IAEA, INDC(NDS)-0833, 2021). A site's number counts its element's sites in the structure's order.", "Spin–orbit coupling is left out, which can move the gradients at and beside Hf. In our tests it moved some heavy elements' by next to nothing, and Bi's in Bi₂Se₃ by over half."], "caution": "Some of these results are doubtful; see the notes after them.", "structure": {"cell": {"a": 2.962, "b": 9.829, "c": 15.168}, "sites": [["Hf", "4c", 0, 0.1491, 0.25], ["Ti", "8f", 0, 0.103, 0.6335], ["Ti", "8f", 0, 0.3654, 0.5459], ["N", "4a", 0, 0, 0], ["N", "4c", 0, 0.8091, 0.25], ["N", "8f", 0, 0.2691, 0.0852], ["N", "8f", 0, 0.4592, 0.6634]], "relaxed_in": "r²SCAN", "starting_structure": "a calculated one from the Alexandria database"}, "values": {"sites": {"Hf": {"Vzz_1e21_V_per_m2": 36.6, "asymmetry": 0.87, "isotope": "177Hf", "quadrupole_coupling_size_MHz": 2979, "highest_NQR_line_MHz": 587}, "Ti1": {"Vzz_1e21_V_per_m2": 2.25, "asymmetry": 0.17, "isotope": "49Ti", "quadrupole_coupling_size_MHz": 13.4, "highest_NQR_line_MHz": 2.87}, "Ti2": {"Vzz_1e21_V_per_m2": 1.13, "asymmetry": 0.24, "isotope": "49Ti", "quadrupole_coupling_size_MHz": 6.76, "highest_NQR_line_MHz": 1.44}, "N1": {"Vzz_1e21_V_per_m2": 1.12, "asymmetry": 0.12, "Vzz_axis": "towards a neighbouring Ti", "isotope": "14N", "quadrupole_coupling_size_MHz": 0.553, "highest_NQR_line_MHz": 0.432}, "N2": {"Vzz_1e21_V_per_m2": -0.82, "asymmetry": 0.58, "Vzz_axis": "along c", "isotope": "14N", "quadrupole_coupling_size_MHz": 0.403, "highest_NQR_line_MHz": 0.361}, "N3": {"Vzz_1e21_V_per_m2": 1.42, "asymmetry": 0.08, "Vzz_axis": "towards a neighbouring Ti", "isotope": "14N", "quadrupole_coupling_size_MHz": 0.701, "highest_NQR_line_MHz": 0.54}, "N4": {"Vzz_1e21_V_per_m2": -1.59, "asymmetry": 0.2, "Vzz_axis": "towards a neighbouring Ti", "isotope": "14N", "quadrupole_coupling_size_MHz": 0.787, "highest_NQR_line_MHz": 0.629}}}, "ground_state": {"method": "r²SCAN", "program": "dft", "energy_above_hull_meV_per_atom": 11, "magnetic_order": "none"}, "notes_on_the_results": {"notes": ["By Löwdin's projections, N1's p orbital along the axis of Vzz holds 1.43 electrons, and the two across it 1.45 each on average; N3's p orbital along the axis of Vzz holds 1.41 electrons, and the two across it 1.44 each on average; N4's p orbital along the axis of Vzz holds 1.45 electrons, and the two across it 1.41 each on average. These counts move charge from anions to cations, so they compare only between sites with like neighbours, and to about 0.03 electron. In our tests an imbalance of under 0.2 electron followed the gradient poorly.", "At Hf, Ti1 and Ti2, a coarser mesh of k-points may change the gradient by up to a quarter, or by 0.04 × 10²¹ V/m² where it is small.", "Where the asymmetry is near 1, Vzz's sign and axis say little."]}, "run_times": {"this_property": ["r²SCAN single point with electric field gradients, 2 runs (22 atoms): 13 s (480 k-points) and 25 s (900 k-points) on 16 vCPUs (AMD EPYC).", "r²SCAN single point (22 atoms, 480 k-points): 20 s on 16 vCPUs (AMD EPYC).", "Together these used 15 vCPU-minutes."]}}